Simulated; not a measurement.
{"material": "amorphous Zr₃₇Hf₂₇Ti₁₉La₁₇ oxide", "nominal_atomic_percent": {"Hf": 9.26, "La": 5.83, "O": 65.69, "Ti": 6.52, "Zr": 12.69}, "how_its_cells_were_made": "The learned potential PET-MAD-S 1.6 cooled 6 melts of about 102 atoms (starting temperature 4300 to 4500 K) at 94 to 99 K/ps, with its pressure corrected to DFT's, to 45% of their starting temperature, and then to 300 K in a few ps. VASP, in r²SCAN+rVV10 without spin, then relaxed each glass's atoms and volume at 0 K. Springs kept the hot anions from pairing. So fast a quench leaves more disorder than a real glass has, and the composition may really crystallise or unmix.", "cell": "Number 5 of 6. One cell's values scatter about the glass's.", "atoms_in_the_cell": {"Hf": 9, "La": 6, "O": 67, "Ti": 7, "Zr": 13}, "structure": {"method": "A learned potential's quench, last relaxed in r²SCAN+rVV10 by our DFT code.", "cubic_cell_side_angstrom": 11.182, "positions_angstrom": {"Hf": [[5.21, 1.32, 0.78], [7.97, 0.63, 2.62], [8.89, 3.48, 7.47], [10.55, 0.97, 8.85], [0.67, 3.6, 6.09], [7.09, 6.08, 3.35], [2.54, 4.33, 1.42], [1.56, 1.41, 10.99], [7.09, 8.27, 8.42]], "La": [[6.86, 0.82, 6.83], [0.18, 4.4, 9.97], [5.77, 5.33, 6.96], [10.22, 6.79, 5.11], [4.09, 8.71, 6.67], [0.06, 6.68, 1.72]], "O": [[7.34, 4.92, 5.18], [8.65, 2.59, 3.03], [6.26, 4.18, 2.82], [9.21, 4.87, 8.81], [4.51, 4.3, 5.2], [3.34, 10.74, 7.85], [5.55, 10.46, 0.23], [10.98, 10.96, 7.26], [3.47, 1.25, 3.49], [0.84, 10.68, 0.51], [7.87, 7.78, 4.12], [1.25, 5.47, 5.37], [1.4, 0.96, 9.03], [0.06, 2.79, 4.13], [3.48, 6.37, 6.49], [10.06, 8.46, 0.99], [2.71, 3.76, 3.52], [4.32, 3.07, 1.68], [6.87, 3.41, 7.93], [5.56, 9.19, 3.02], [5.29, 2.91, 10.67], [2.72, 6.16, 2.51], [7.37, 8.18, 10.55], [0.14, 7.28, 7.32], [3.39, 0.53, 0.08], [5.86, 0.88, 9.1], [6.91, 6.4, 1.35], [2.6, 7.03, 8.83], [9.93, 4.44, 5.89], [1.37, 4.63, 7.8], [0.42, 4.22, 1.62], [8.33, 2.43, 5.75], [8.64, 1.72, 8.63], [1.59, 5.79, 0.03], [6.56, 7.69, 6.53], [9.97, 10.34, 9.62], [5.87, 10.04, 5.72], [9.14, 5.34, 3.38], [9.95, 5.82, 11.17], [4.12, 5.41, 0.28], [9.88, 0.64, 1.89], [10.8, 2.68, 7.62], [9.05, 7.67, 8.73], [3.07, 7.92, 4.44], [1.74, 8.15, 0.9], [1.9, 2.0, 5.86], [5.9, 1.01, 2.66], [0.42, 8.16, 3.76], [5.3, 9.09, 8.73], [7.43, 4.32, 10.8], [6.62, 6.31, 8.86], [7.86, 10.75, 4.33], [7.26, 1.5, 0.51], [5.11, 6.59, 3.72], [10.76, 2.03, 10.72], [8.01, 9.86, 7.43], [9.47, 8.77, 5.86], [3.13, 9.25, 10.4], [4.51, 7.92, 1.02], [1.27, 1.73, 2.0], [2.99, 9.73, 2.67], [3.33, 10.51, 5.28], [7.98, 10.13, 1.48], [2.18, 3.24, 10.91], [1.06, 11.17, 4.36], [5.45, 1.52, 5.13], [1.49, 9.22, 6.2]], "Ti": [[8.66, 3.79, 4.52], [7.64, 9.12, 5.36], [1.69, 9.3, 4.35], [4.14, 7.98, 2.84], [1.72, 1.6, 3.84], [1.76, 6.35, 7.37], [2.4, 9.79, 0.85]], "Zr": [[1.78, 0.07, 6.69], [6.46, 8.86, 0.97], [9.91, 10.22, 0.51], [8.27, 6.17, 10.25], [10.13, 9.04, 7.74], [4.88, 10.94, 4.13], [7.07, 2.47, 9.86], [4.41, 10.66, 9.54], [5.79, 4.52, 0.83], [3.04, 7.11, 10.82], [3.14, 5.65, 4.47], [4.76, 2.92, 3.78], [10.59, 2.6, 2.2]]}}, "density": {"method": "The volume that VASP's r²SCAN+rVV10 gave after the learned potential's quench.", "known_error": "It was 4% from the measured density (root mean square) in 45 oxide glasses and dense films.", "g_per_cm3": 5.98}, "thermal_conductivity": {"method": "Calculated by the harmonic theory of Allen and Feldman, in r²SCAN+rVV10 without spin, by our plane-wave PAW DFT code. That relaxed the cell's atoms again at its volume, to 0.003 eV/Å, and found its force constants by perturbation theory, at 500 eV and Γ. They were interpolated to 4×4×4 wavevectors, with the long-ranged forces of the Born charges. A mode's diffusivity sums its couplings to the others by the heat flux, and we gave that sum's delta function a Gaussian's standard deviation of 1.1 meV, which is four spacings of the lower half of the modes. The modes have Bose–Einstein statistics, and the structure is frozen at every temperature. Anharmonicity, the long free paths of sound waves, any electrons' heat and a film's interfaces are left out.", "known_error": "It usually reads low, and it failed its check on films. For about 55 bulk oxide glasses at room temperature, it gave a median 0.8 of the measured value, and 0.65 to 1.1 for eight in ten. About a quarter of those were measured as diffusivities, which we multiplied by our own heat capacities. For 19 oxide and nitride films the median was 0.8 too, but that range was 0.5 to 1.6, and it predicted the changes between one laboratory's films no better than assuming none. In–Zn and In–Ga–Zn oxides read 0.45 to 0.75, and no oxide of Hf or Zr could be checked. Other temperatures are nearly unchecked, and the cold values can be much lower still, as Si₃N₄'s was at 100 K.", "at_300_k_w_per_m_k": 0.798, "along_x_y_and_z_at_300_k_w_per_m_k": [0.739, 0.877, 0.778], "by_temperature_w_per_m_k": {"100 K": 0.398, "150 K": 0.55, "200 K": 0.662, "250 K": 0.741, "300 K": 0.798, "400 K": 0.868, "500 K": 0.907, "600 K": 0.93}}, "dielectric_response": {"method": "Perturbation theory in r²SCAN+rVV10 by our DFT code, on a shifted 2×2×2 mesh, with the ions' part from the harmonic modes at Γ. One soft mode can dominate that part in a cell.", "known_error": "These weren't themselves checked against measurements. In 356 oxide cells both constants were a median 2% above those of a method in VASP, whose static constant erred by about 25% against measured oxides. That one was 1.6 to 1.8 times too high for five of nine films with much La or Zr, and only 0.4 to 0.6 of the four highest measured constants, those of Nb₂O₅, SrTa₂O₆, LaLuO₃ and a bismuth borate.", "electronic_dielectric_constant": 4.38, "static_dielectric_constant": 20.7, "mean_born_charges_e": {"Hf": 4.97, "La": 4.31, "O": -2.54, "Ti": 4.67, "Zr": 5.14}}, "run_times": ["r²SCAN+rVV10 relaxation, perturbation theory with a field and Allen–Feldman sums in our DFT code (102 atoms): 810 s on 16 vCPUs (AMD EPYC)."]}